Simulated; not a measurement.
{"formula": "CaSb2O(PO4)2", "space_group": "Pnma", "property": "electric field gradients and quadrupole couplings", "method": {"name": "r²SCAN", "program": "dft", "known_error": "In our tests on 74 crystals, 83 quadrupole couplings of various elements lay typically 10% from the measured ones, and within 25% four times in five, though small ones can be far off."}, "notes": ["The gradients are for atoms at rest. Vzz is the tensor's principal value of largest size. A coupling is the size of eQVzz/h, for the isotope's tabulated quadrupole moment Q (Stone, IAEA, INDC(NDS)-0833, 2021). A site's number counts its element's sites in the structure's order.", "Spin–orbit coupling is left out, which can move the gradients at and beside Sb. In our tests it moved some heavy elements' by next to nothing, and Bi's in Bi₂Se₃ by over half.", "The remaining notes are on the crystal's structure and ground state.", "The gap in r²SCAN is typically 20 to 30% too narrow, by our tests."], "caution": "Some of these results are doubtful; see the notes after them.", "values": {"sites": {"Ca": {"Vzz_1e21_V_per_m2": -3.99, "asymmetry": 0.07, "isotope": "43Ca", "quadrupole_coupling_size_MHz": 3.93, "highest_NQR_line_MHz": 0.842}, "Sb1": {"Vzz_1e21_V_per_m2": -12.3, "asymmetry": 0.8, "Vzz_axis": "towards a neighbouring O", "isotope": "121Sb", "quadrupole_coupling_size_MHz": 161, "highest_NQR_line_MHz": 44.1}, "Sb2": {"Vzz_1e21_V_per_m2": -31.6, "asymmetry": 0.17, "Vzz_axis": "along c", "isotope": "121Sb", "quadrupole_coupling_size_MHz": 415, "highest_NQR_line_MHz": 124}, "P1": {"Vzz_1e21_V_per_m2": 1.51, "asymmetry": 0.84}, "P2": {"Vzz_1e21_V_per_m2": 2.86, "asymmetry": 0.78}, "O1": {"Vzz_1e21_V_per_m2": 6.55, "asymmetry": 0.77, "isotope": "17O", "quadrupole_coupling_size_MHz": 4.05, "highest_NQR_line_MHz": 1.11}, "O2": {"Vzz_1e21_V_per_m2": 8.14, "asymmetry": 0.82, "isotope": "17O", "quadrupole_coupling_size_MHz": 5.04, "highest_NQR_line_MHz": 1.37}, "O3": {"Vzz_1e21_V_per_m2": 8.35, "asymmetry": 0.1, "isotope": "17O", "quadrupole_coupling_size_MHz": 5.17, "highest_NQR_line_MHz": 1.55}, "O4": {"Vzz_1e21_V_per_m2": 8.1, "asymmetry": 0.04, "isotope": "17O", "quadrupole_coupling_size_MHz": 5.01, "highest_NQR_line_MHz": 1.5}, "O5": {"Vzz_1e21_V_per_m2": 8.23, "asymmetry": 0.79, "isotope": "17O", "quadrupole_coupling_size_MHz": 5.09, "highest_NQR_line_MHz": 1.39}, "O6": {"Vzz_1e21_V_per_m2": 8.93, "asymmetry": 0.65, "isotope": "17O", "quadrupole_coupling_size_MHz": 5.52, "highest_NQR_line_MHz": 1.55}, "O7": {"Vzz_1e21_V_per_m2": 8.88, "asymmetry": 0.67, "isotope": "17O", "quadrupole_coupling_size_MHz": 5.5, "highest_NQR_line_MHz": 1.54}}}, "structure": {"cell": {"a": 15.725, "b": 6.927, "c": 6.984}, "sites": [["Ca", "4c", 0.2196, 0.25, 0.0825], ["Sb", "4a", 0, 0, 0], ["Sb", "4c", 0.1156, 0.25, 0.6], ["P", "4c", 0.3073, 0.25, 0.5822], ["P", "4c", 0.4188, 0.25, 0.099], ["O", "4c", 0.0785, 0.25, 0.8785], ["O", "4c", 0.2401, 0.25, 0.7482], ["O", "4c", 0.2548, 0.25, 0.3997], ["O", "4c", 0.4704, 0.25, 0.9153], ["O", "4c", 0.4825, 0.25, 0.2752], ["O", "8d", 0.1387, 0.5639, 0.099], ["O", "8d", 0.1397, 0.5731, 0.6152]], "relaxed_in": "r²SCAN", "starting_structure": "a calculated one from the Materials Project"}, "ground_state": {"method": "r²SCAN", "program": "dft", "energy_above_hull_meV_per_atom": 105, "magnetic_order": "none"}, "notes_on_the_results": {"notes": ["By Löwdin's projections, Sb1's p orbital along the axis of Vzz holds 0.55 electrons, and the two across it 0.49 each on average; Sb2's p orbital along the axis of Vzz holds 0.68 electrons, and the two across it 0.50 each on average. These counts move charge from anions to cations, so they compare only between sites with like neighbours, and to about 0.03 electron. In our tests an imbalance of under 0.2 electron followed the gradient poorly.", "Where the asymmetry is near 1, Vzz's sign and axis say little."]}, "run_times": {"this_property": ["r²SCAN single point with electric field gradients (56 atoms, 60 k-points): 46 s on 16 vCPUs (Intel Xeon).", "r²SCAN single point (56 atoms, 60 k-points): 96 s on 16 vCPUs (Intel Xeon).", "Together these used 38 vCPU-minutes."]}}